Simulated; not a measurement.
{"film": "amorphous In–Zn oxide (In:Zn = 1:5)", "defect": "one added H", "method": "Plane-wave PAW DFT in VASP 6.6.1, with the potentials In_d, Ga_d_GW, Zn, O and H, at 450 eV, in a periodic amorphous cell of about 72 metal atoms, made self-consistent at the one k-point (¼, ¼, ¼). Each run begins with a rough one in PBEsol, which in a charged cell gives a BRMIX warning, as it starts from neutral atoms. Every run is a single point at a structure that r²SCAN relaxed in our DFT code, in a cell that a learned potential had quenched. A defect's structure is a minimum from a search about one site. It needn't be the lowest there, nor its charge the stable one. The cell has one defect for about 100 O, and a uniform background cancels any charge. Its O are matched to the perfect film's by the least movement, which also names any vacant site, and a distance from the defect is from the nearest of that site and its H. r²SCAN and LAK are meta-GGAs, and HSE06 is a screened hybrid. A shift is a core electron's binding energy, as XPS sees it, less its element's mean in the perfect cell. An initial-state shift has no hole, and is that of the depth of r²SCAN's 1s level, for the metals too. A shift with the hole comes from the cost in total energy of taking an electron from one atom's O 1s, In 3d, Ga 2p or Zn 2p shell and out of the cell, while the valence electrons relax, without spin, and the atoms and the other core electrons are held. That cost less the 1s level's depth is set against its mean over eight O, or two atoms of that metal, drawn at random from the perfect cell, and the difference is added to the initial-state shift. A defect's cell is aligned with the perfect one on the levels of the half of the atoms that lie furthest from the defect. The atoms described are any hydroxyl's O, the nearest metal to any H on metal and, where electrons are trapped, the nearby metal or pair of metals whose spheres gain most s electrons in r²SCAN. Beside an H, those must also match the metals that hold the electrons in our DFT code. If that leaves no O or no metal, the most changed one is added, which is that within 4 Å whose 1s level the defect moves most, up or down. In, Ga and Zn count as bonded to O within 2.65, 2.35 and 2.5 Å, and to H within 2.45, 2.2 and 2.25, and H to O within 1.3.", "film's_making": "The film is modelled by 6 cubic, periodic and stoichiometric cells of 150 atoms, with no surface and no hydrogen of their own. A learned potential cooled each from a melt, at 30 K/ps from 1,900 to 700 K, at no pressure. Most compositions were cooled more slowly, but those like this one then tend to crystallise. 2 more of this film's cells were dropped for beginning to crystallise. r²SCAN relaxed the cells to zero pressure, though a cube keeps a shear stress of about 1 GPa, and aged them: it put a vacancy (neutral, and +2) or a proton at each O, or a hydride beside each metal atom, relaxed, undid that and relaxed again, and kept any form that was over 0.04 eV lower with no O–O or metal–metal bond. A wider search can still find lower ones. A sputtered or ALD film isn't made so, and its structure may differ.", "known_errors": "An initial-state shift can have the wrong sign beside a defect: in our first 450 or so defects, r²SCAN's hole added 0.4 to 1.0 eV at a hydroxyl, and took 0.3 to 1.0 eV from a metal with trapped electrons, 0.2 ± 0.1 from a hydride's metal and 0.1 ± 0.2 from an O beside a vacancy. Beside a charged defect that was alone, with no free carriers, the shifts would be roughly 0.2 eV higher for each positive charge and lower for each negative one, which can be 100% of them, and that isn't added. The few drawn atoms leave the zero of the shifts with a hole unsure by about 0.04 eV, or 8% of a shift of 0.5 eV. In five defects' cells, a cutoff of 600 eV or four k-points moved r²SCAN's shifts by at most 0.01 eV, or 2% of their mean size. Between gases, such shifts were within about 5% of those of PySCF with all electrons, though each metal had only two or three gases. No larger cell was tried, and no second code has repeated a film.", "lab_check": "Against hydroxyls' measured O 1s shifts in eight crystalline hydroxides and oxyhydroxides, r²SCAN's were 14% (0.16 eV) off on average, mostly too small, which passes our bar of 25%. LAK's and HSE06's were 12% off. In amorphous InGaZnO₄, ZnGa₂O₄ and ZnAl₂O₄, seven separations of O 1s from a metal's line, less the same in that metal's own oxide, were 92% (0.23 eV) off in r²SCAN, which misses that bar, though the sources themselves scatter by 0.1 to 0.3 eV. The shifts of metal–metal bonds in GaSe and InSe had the right sign and were 33% too small, but are too few for a test. No shift at a vacancy or a hydride was checked.", "series": "XPS shifts: added H atoms in amorphous In–Zn oxide (In:Zn = 1:5)", "cell": {"name": "cell 4, site 79", "atoms_with_no_defect": "In12 Zn60 O78", "side_Å": 12.29, "film's_density_g/cm³": 5.92}, "charge": "−1", "hydrogen_is": "a hydroxyl", "atoms_within_4_Å_of_the_defect_or_described_below,_by_their_numbers_in_this_cell,_xyz_in_Å": "H 150: 0.00 0.00 0.00; O 79: -0.75 -0.09 0.62; O 91: 1.34 -0.40 -1.34; Zn 60: 1.78 -1.63 0.11; Zn 61: -2.18 -1.20 -0.54; Zn 36: -2.04 1.60 0.77; Zn 16: -1.00 -1.53 2.07; In 4: 1.42 1.59 1.77; Zn 48: 0.02 -1.32 -2.56; Zn 27: -1.48 1.30 -2.33; O 116: -2.78 0.47 -1.23; O 130: 1.26 2.80 -0.08; In 0: 1.90 1.82 -1.78; O 109: 1.50 -1.79 2.22; O 106: -1.26 -2.53 -1.64; O 105: -0.72 2.38 2.19; O 110: -2.95 -1.67 1.14; O 120: 0.17 2.18 -2.91; O 134: -1.90 3.06 -0.52; Zn 58: 3.68 0.47 0.70; O 87: 1.35 -3.54 -0.12; O 98: -0.87 -0.15 -3.72; Zn 25: -0.73 -3.79 -0.21; O 85: -0.85 -3.40 1.68; O 118: -1.67 -0.37 3.51; Zn 38: 2.84 -0.98 -2.63", "about_this_form": ["In r²SCAN this form's highest filled level lies over the conduction edge or within 0.3 eV of it, so in a larger cell the band may take its electrons.", "Its H is bonded as at charge +1, and metals nearby trap the two further electrons. Except in Ga-rich films with no In, such forms nearly always lie over their site's form at +1 in HSE06, even with the Fermi level at the conduction edge.", "The film doesn't go back once this defect is undone, so its changes include a lasting rearrangement."], "atoms": [{"line": "O 1s of atom 79", "is": "a hydroxyl's O", "neighbours_(and_how_many_O_each_metal_has)": "Zn at 2.06 Å (4 O), Zn at 2.14 Å (5 O), Zn at 2.15 Å (4 O); H at 0.976 Å", "from_the_defect_Å": 0.98, "in_the_perfect_film": "Zn at 2.01 Å (4 O), Zn at 2.07 Å (4 O), Zn at 2.10 Å (5 O), In at 2.13 Å (5 O)", "moved_from_there_Å": 0.69, "initial-state_shift_in_r²SCAN_eV": 0.84, "of_which_the_change_from_the_perfect_film_eV": 0.84, "shift_with_the_hole_eV": {"r²SCAN": 1.41, "LAK": 1.58, "HSE06": 1.41}}, {"line": "In 3d of atom 4", "is": "a metal with a share of the trapped electrons", "neighbours": "O at 2.17, 2.17, 2.22 and 2.32 Å; nearest metal Zn at 2.74 Å", "from_the_defect_Å": 2.77, "in_the_perfect_film": "O at 2.13, 2.14, 2.14, 2.18 and 2.18 Å; nearest metal Zn at 2.95 Å", "moved_from_there_Å": 0.78, "s_electrons_gained_in_r²SCAN": 0.13, "initial-state_shift_in_r²SCAN_eV": 0.03, "of_which_the_change_from_the_perfect_film_eV": -0.03, "shift_with_the_hole_eV": {"r²SCAN": -0.63, "LAK": -0.68, "HSE06": -0.73}}, {"line": "Zn 2p of atom 58", "is": "a metal with a share of the trapped electrons", "neighbours": "O at 1.99, 2.02 and 2.05 Å; nearest metal In at 2.74 Å", "from_the_defect_Å": 3.77, "in_the_perfect_film": "O at 1.91, 1.97, 2.00 and 2.02 Å; nearest metal Zn at 2.74 Å", "moved_from_there_Å": 0.2, "s_electrons_gained_in_r²SCAN": 0.05, "initial-state_shift_in_r²SCAN_eV": 0.75, "of_which_the_change_from_the_perfect_film_eV": 0.54, "shift_with_the_hole_eV": {"r²SCAN": -0.03, "LAK": -0.1, "HSE06": -0.11}}], "other_atoms_within_4_Å": {"columns": "the atom (and its neighbours), its distance from the defect in Å, its initial-state shift in r²SCAN, and the change in that from the perfect film, in eV", "rows": ["O 91 (InZn3) 1.94 0.42 0.38", "Zn 60 (4 O, was 5 O) 2.42 0.47 0.51", "Zn 61 (4 O) 2.54 0.29 0.15", "Zn 36 (5 O, was 4 O) 2.71 0.09 -0.16", "Zn 16 (4 O) 2.76 0.38 0.29", "Zn 48 (4 O) 2.88 0.18 0.05", "Zn 27 (4 O) 3.05 -0.11 0.01", "O 116 (Zn4) 3.07 -0.02 -0.38", "O 130 (In3Zn) 3.08 -0.04 0.07", "In 0 (5 O) 3.17 0.04 0.12", "O 109 (Zn4) 3.22 0.20 0.39", "O 106 (Zn4) 3.27 0.69 0.15", "O 105 (In2Zn2) 3.31 0.09 -0.13", "O 110 (Zn4) 3.58 -0.20 -0.01", "O 120 (InZn3) 3.64 -0.28 0.13", "O 134 (InZn2) 3.64 -0.06 0.05", "O 87 (Zn4) 3.79 0.06 0.20", "O 98 (Zn4) 3.83 -0.62 0.01", "Zn 25 (4 O) 3.86 0.26 0.07", "O 85 (Zn4) 3.89 -0.01 0.15", "O 118 (In2Zn2) 3.91 0.31 0.02", "Zn 38 (4 O) 3.99 0.38 0.29"]}, "initial-state_shifts_in_r²SCAN_of_the_cell's_77_O_other_than_a_hydroxyl's": {"mean_change_from_the_perfect_film_of_the_13_within_4_Å_eV": 0.08, "greatest_eV": {"here": 0.8, "at_the_same_sites_in_the_perfect_film": 0.67}, "number_over_+0.8_eV": {"here": 1, "at_the_same_sites_in_the_perfect_film": 0}}, "rough_addition_to_the_shifts_beside_the_defect_if_it_were_alone,_with_no_background_or_free_carriers,_as_a_point_charge_in_the_film's_calculated_static_permittivity_eV": -0.23, "mean_seconds_for_one_hole_on_16_vCPUs,_with_the_last_two_starting_from_r²SCAN's_orbitals": {"the start in PBEsol": 125, "r²SCAN": 224, "LAK": 333, "HSE06": 1562}, "run_times": ["r²SCAN ground state, with core levels and field gradients, in VASP, 2 runs (150 to 151 atoms): 342 to 481 s each on 16 vCPUs (AMD EPYC, Intel Xeon).", "single points with a core hole in r²SCAN, then LAK, then HSE06, in VASP, 3 runs (151 atoms): 2,018 to 2,588 s each on 16 vCPUs (AMD EPYC, Intel Xeon).", "LAK ground state, with core levels and field gradients, in VASP (151 atoms): 606 s on 16 vCPUs (AMD EPYC).", "HSE06 ground state, with core levels and field gradients, in VASP (151 atoms): 2,084 s on 16 vCPUs (AMD EPYC)."]}